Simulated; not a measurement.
{"formula": "Cs2PaI5Cl", "space_group": "I4mm", "property": "relaxed structure and formation energy", "method": {"name": "r²SCAN+rVV10", "program": "dft", "known_error": "On compounds of Pa to Cm in our tests, with or without rVV10, it missed over 50 measured formation enthalpies by 0.07 to 0.08 eV per atom and 147 volumes by 2.2% on average. Its competing phases and elements may have used any of our builds. Put on one zero, their energies agreed within 0.13 meV per atom in nine of ten, but about one magnetic run in fifty ended in another state."}, "notes": ["A learned potential took the relaxation's first steps, and DFT finished it. No distortion of lower symmetry was looked for, except any that an order of spins or orbitals brings, so the crystal may be unstable against one.", "The values with spin–orbit coupling rest on a further run, with no atom moved and the spins started along c. All the others leave it out. With Pa to Cm we haven't tested the coupling's effect on the formation energy against measurement, and it can differ much between functionals and between programs.", "The hull is built from a list of measured and predicted phases of these elements, in the same method. Most of those were relaxed by a learned potential and then loosely by DFT, which in a few left the potential's cell as it was.", "In our tests the cohesive energies of Th to Cm missed by up to 1 eV per atom.", "A label such as I1 counts that element's sites, in the structure's order.", "The formation energy is relative to bcc Cs, tetragonal Pa, solid I₂ and Cl₂ molecules.", "Our list of phases has no other structure of this formula, so none was compared.", "Few compounds of Pa have been made, so a missing competing phase is likelier than usual.", "A partly filled 5f shell has several states in r²SCAN, and a calculation can end in one that is up to 0.1 eV per atom above the lowest, with another gap and another ranking of the magnetic orders.", "The moments on protactinium are the spins alone, without the orbital moment, which opposes the spin and is usually as large or larger. The real moments on protactinium, and their order, may be quite different, or they may vanish.", "Protactinium has no stable isotope, so this crystal is radioactive.", "Its gap is called direct or indirect in the zone of the magnetic cell, which is twice as large as the crystal's primitive cell and folds its bands. r²SCAN puts the filled 5f levels of protactinium too high and the empty ones too low, so the real gap may be much wider than r²SCAN's, as it was by 1.5 to 2 eV in our tests of three dioxides.", "With spin–orbit coupling a gap in r²SCAN+rVV10 is usually too narrow, so it needn't be nearer the real one than the gap without.", "r²SCAN+rVV10 can choose the wrong magnetic order, or give one to a crystal that really has none."], "caution": "Some of these results are doubtful; see the notes after them.", "values": {"formation_energy_eV_per_atom": -1.657, "energy_above_hull_meV_per_atom": 10, "cohesive_energy_eV_per_atom": 3.55, "band_gap_eV": 1.18, "gap_is_direct": true, "least_direct_gap_eV": 1.18, "density_g_per_cm3": 4.82, "volume_Å3_per_atom": 44.69, "magnetic_order": "antiferromagnetic", "kind_of_order_is_decided_in_this_method": false, "net_moment_μB_per_formula_unit": 0.0, "formation_energy_with_spin_orbit_eV_per_atom": -1.646, "band_gap_with_spin_orbit_eV": 0.96, "dimensions_of_bonding": 3, "is_polar": true, "nearest_neighbours_Å": {"Pa–Cl": 2.6, "Pa–I": 3.01, "Cs–I": 4.1}, "neighbours": {"Cs": "10 I (4 at 4.10, 4 at 4.13 and 2 at 4.21 Å) and 2 Cl at 4.21 Å [CsI₁₀Cl₂ cuboctahedron]", "Pa": "1 Cl at 2.60 Å and 5 I (1 at 3.01 and 4 at 3.03 Å) [PaClI₅ octahedron]", "I1": "1 Pa at 3.01 Å and 4 Cs at 4.21 Å", "I2": "1 Pa at 3.03 Å and 4 Cs (2 at 4.10 and 2 at 4.13 Å)", "Cl": "1 Pa at 2.60 Å and 4 Cs at 4.21 Å"}, "lowest_mixture_of_other_formulas": [{"formula": "Cs2PaI6", "space_group": "Fm-3m", "share_of_atoms": 0.833, "formation_energy_eV_per_atom": -1.514, "structure_is_from": "OQMD"}, {"formula": "Cs2PaCl6", "space_group": "P-3m1", "share_of_atoms": 0.167, "formation_energy_eV_per_atom": -2.435, "structure_is_by_analogy": true}], "energy_above_that_mixture_meV_per_atom": 10}, "structure": {"cell": {"a": 8.409, "c": 11.375}, "sites": [["Cs", "4b", 0, 0.5, 0], ["Pa", "2a", 0, 0, 0.2431], ["I", "2a", 0, 0, 0.5079], ["I", "8c", 0.255, 0.255, 0.2516], ["Cl", "2a", 0, 0, 0.0143]], "relaxed_in": "r²SCAN+rVV10", "before_relaxation": {"source": "a calculated one from the Alexandria database", "space_group": "I4mm", "cell": {"a": 8.701, "c": 11.817}, "sites": [["Cs", "4b", 0, 0.5, 0], ["Pa", "2a", 0, 0, 0.2463], ["I", "2a", 0, 0, 0.5032], ["I", "8c", 0.2482, 0.2482, 0.2509], ["Cl", "2a", 0, 0, 0.0264]]}}, "notes_on_the_results": {"notes": ["The magnetic order is undecided, since the lowest states are too close to rank with confidence. The spins lie 8.2 Å or more apart and hardly couple, so they would be paramagnetic at all but the lowest temperatures.", "The gap depends on the order: in r²SCAN+rVV10 and on the same k-points, another state, with a net moment of 1.0 μB per formula unit, has a gap that is 0.07 eV narrower."]}, "run_times": {"relaxation_and_ground_state": ["The learned potential PET-MAD, first guess at the structure, which DFT may not use (9 atoms): 14 s on 4 vCPUs (AMD EPYC).", "r²SCAN+rVV10 single point, 6 runs: from 6 s (9 atoms, 3×3×3 k-mesh, light settings) to 26 s (18 atoms, 16 k-points, spin-polarised, light settings) on 4 vCPUs (AMD EPYC), summing to 90 s.", "r²SCAN+rVV10 relaxation, 4 runs (spin-polarised): from 18 s (9 atoms, 128 k-points, 2 steps) to 46 s (18 atoms, 64 k-points, 2 steps) on 16 vCPUs, summing to 1.8 min.", "r²SCAN+rVV10 single point with band energies, 3 runs (18 atoms, spin-polarised): from 14 s (8 k-points, bands at 8 k-points) to 81 s (64 k-points, bands at 40 k-points) on 16 vCPUs, summing to 2.5 min.", "r²SCAN+rVV10+SOC single point with band energies, 2 runs (18 atoms, 8 k-points): 42 s (bands at 8 k-points) and 50 s (with a search for the band edges over many further k-points) on 16 vCPUs (AMD EPYC).", "Together these used 1.7 vCPU-hours."]}}